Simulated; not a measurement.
{"formula": "WMo3", "space_group": "P4/mmm", "property": "plasma frequency and Fermi velocity", "method": {"name": "r²SCAN", "program": "The DFT code and BoltzTraP2 26.3.1", "known_error": "In our tests on 28 metals, its plasma frequencies missed the measured ones by 13% in the median and were mostly too high, most of all in the magnets Fe and FeSn, at 1.7 and 2.6 times the measured."}, "notes": ["BoltzTraP2 interpolated the bands from 13950 irreducible k-points. The sums over the Fermi surface are at 300 K, without spin–orbit coupling. The plasma frequency is Drude's, unscreened. All electrons are taken to have one mean free path λ, which isn't calculated. Correlations that make electrons heavier are left out."], "values": {"plasma_frequency_eV": 7.41, "rms_fermi_velocity_1e5_m_per_s": 7.99, "resistivity_times_mean_free_path_1e-16_ohm_m2": 7.62, "lowest_plasma_frequency_eV": 7.29, "highest_plasma_frequency_eV": 7.47, "resistivity_times_mean_free_path_along_best_axis_1e-16_ohm_m2": 7.59, "resistivity_times_mean_free_path_along_worst_axis_1e-16_ohm_m2": 7.68}, "structure": {"cell": {"a": 3.155, "c": 6.31}, "sites": [["W", "1a", 0, 0, 0], ["Mo", "1b", 0, 0, 0.5], ["Mo", "2h", 0.5, 0.5, 0.2506]], "relaxed_in": "r²SCAN", "starting_structure": "a calculated one from the Alexandria database"}, "ground_state": {"method": "r²SCAN", "program": "dft", "energy_above_hull_meV_per_atom": 3, "magnetic_order": "none"}, "notes_on_the_results": {"notes": ["The plasma frequency is 7.47 eV in the ab plane and 7.29 along c, with a root mean square of 7.41.", "The resistivity times λ is 7.59 × 10⁻¹⁶ Ω m² in the ab plane and 7.68 along c, with a harmonic mean of 7.62."]}, "run_times": {"this_property": ["r²SCAN single point with band energies, 8 runs (4 atoms, 810 k-points): from 8 s to 14 s (both of those: bands at 320 k-points) on 4 vCPUs, summing to 80 s.", "r²SCAN single point with band energies, 10 runs (4 atoms, 810 k-points): from 8 s (bands at 1,694 k-points) to 12 s (bands at 2,325 k-points) on 16 vCPUs (AMD EPYC), summing to 1.7 min.", "BoltzTraP2, band interpolation and Boltzmann transport, 4 runs (4 atoms, 5 bands): from 13 s (726 irreducible k-points) to 31 s (1,903 irreducible k-points) on 4 vCPUs (Intel Xeon), summing to 73 s.", "BoltzTraP2, band interpolation and Boltzmann transport, 2 runs (4 atoms, 5 bands): 2.0 min (5,082 irreducible k-points) and 17 min (13,950 irreducible k-points) on 32 vCPUs.", "Together these used 11 vCPU-hours."]}}